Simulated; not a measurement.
{"formula": "Rb2SrPuO4", "space_group": "P2/m", "property": "magnetic ground state among collinear orders", "method": {"name": "r²SCAN+U (U = 1 eV on Pu)", "program": "dft", "known_error": "Our tests don't give its error for the magnetic order of a compound of Np or Pu, and it can choose the wrong order, or give one to a crystal that really has none."}, "notes": ["The moments are spins alone, and a site's is that within a sphere whose radius is about 0.4 of its atom's shortest bond.", "A label such as O1 counts that element's sites, in the structure's order.", "The values with spin–orbit coupling rest on a further run, with no atom moved and the spins started along c. All the others leave it out. A small change in an actinide's spin doesn't show that the coupling matters little.", "The moments on plutonium are the spins alone, without the orbital moment, which opposes the spin and is usually as large or larger. The real moments on plutonium, and their order, may be quite different, or they may vanish.", "With spin–orbit coupling a gap in r²SCAN+U is usually too narrow, so it needn't be nearer the real one than the gap without."], "caution": "Some of these results are doubtful; see the notes after them.", "structure": {"cell": {"a": 6.3, "b": 3.632, "c": 6.838, "beta": 108.2}, "sites": [["Rb", "1a", 0, 0, 0], ["Rb", "1e", 0.5, 0.5, 0], ["Sr", "1f", 0, 0.5, 0.5], ["Pu", "1g", 0.5, 0, 0.5], ["O", "2m", 0.2668, 0, 0.6781], ["O", "2n", 0.2946, 0.5, 0.318]], "relaxed_in": "r²SCAN+U (U = 1 eV on Pu)", "starting_structure": "a calculated one from the Alexandria database"}, "values": {"magnetic_order": "antiferromagnetic", "kind_of_order_is_decided_in_this_method": true, "net_moment_μB_per_formula_unit": 0.0, "site_moments_μB": {"Pu": [3.55, -3.55], "O1": [0.05, -0.05]}, "with_spin_orbit": {"sizes_of_spin_moments_μB": {"Pu": 3.39}}, "without_it_on_the_same_k_points": {"sizes_of_spin_moments_μB": {"Pu": 3.55}}, "list_of_orders": [{"order": "the ground state's order (spins opposed in all of the Pu–Pu pairs at 3.64 Å, all at 6.30 Å and none at 6.84 Å)", "energy_meV_per_magnetic_atom": -4.7}, {"order": "spins opposed in all of the Pu–Pu pairs at 3.64 Å, all at 6.30 Å and all at 6.84 Å", "energy_meV_per_magnetic_atom": -4.7}, {"order": "spins opposed in all of the Pu–Pu pairs at 3.64 Å, none at 6.30 Å and all at 6.84 Å", "energy_meV_per_magnetic_atom": -4.5}, {"order": "spins opposed in all of the Pu–Pu pairs at 3.64 Å, none at 6.30 Å and none at 6.84 Å", "energy_meV_per_magnetic_atom": -4.5}, {"order": "parallel spins", "energy_meV_per_magnetic_atom": 0}]}, "ground_state": {"method": "r²SCAN+U", "program": "dft", "energy_above_hull_meV_per_atom": 0}, "notes_on_the_results": {"notes": ["By their coarse meshes of k-points, the list's energies can be several meV off.", "Spins are opposed in all of the Pu–Pu pairs at 3.63 Å. The spins form alternating (110) layers, 3.1 Å apart.", "This is the lowest state found from nine collinear starts. The list's distances and energies, per Pu, are from rougher runs with fewer k-points, on the structure relaxed from parallel spins. With the two compared states relaxed and with the full k-points, this state lies 4.9 meV per Pu below parallel spins. The list leaves out further states, from −2.1 up.", "The electrons with a U may settle in several states, and this is the lowest that a search found in this cell."]}}